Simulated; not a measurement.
{"formula": "HfZr2Se6", "space_group": "P-3m1", "property": "Bader charges", "method": {"name": "r²SCAN+rVV10, with Bader's analysis of the density", "program": "our DFT code", "known_error": "In our tests on over 100 crystals, our DFT code's and VASP's mean charges of an element differed by 0.01 e in the median, and by about 0.3 e at most, in perchlorates, where our DFT code's match a calculation with all the electrons."}, "notes": ["A Bader charge is not an oxidation state: in a salt it's usually smaller, and in an alloy it also counts how the atoms share the space.", "Our own script averages the atoms' charges, and gives any maximum of the density on a bond between two like atoms of a non-metal or metalloid to those atoms.", "The values leave out spin–orbit coupling.", "The remaining notes are on the crystal's structure and ground state.", "With spin–orbit coupling a gap in r²SCAN+rVV10 is usually too narrow, so it needn't be nearer the real one than the gap without."], "caution": "The crystal's structure or ground state is in some doubt; see the notes after the results.", "structure": {"cell": {"a": 3.776, "c": 18.574}, "sites": [["Hf", "1a", 0, 0, 0], ["Zr", "2c", 0, 0, 0.3333], ["Se", "2d", "1/3", "2/3", 0.0834], ["Se", "2d", "1/3", "2/3", 0.418], ["Se", "2d", "1/3", "2/3", 0.7515]], "relaxed_in": "r²SCAN+rVV10", "starting_structure": "a calculated one, made by putting other elements into a structure from the Materials Project or the Crystallography Open Database and relaxing it with the learned potential PET-OMat"}, "values": {"mean_charges_e": {"Hf": 2.09, "Zr": 2.03, "Se": -1.02}, "mean_basin_volumes_Å3": {"Hf": 13.1, "Zr": 13.2, "Se": 31.6}}, "ground_state": {"method": "r²SCAN+rVV10", "program": "our DFT code", "energy_above_hull_meV_per_atom": 1, "magnetic_order": "none"}, "notes_on_the_results": {"notes": ["The remaining notes are on the crystal's structure and ground state.", "The crystal's relaxation moved far from the starting structure.", "At its size, the gap in r²SCAN+rVV10 is typically 20 to 40% too narrow, by our tests, and can be under half the real one."]}, "run_times": {"this_property": ["Our DFT code, r²SCAN+rVV10 single point with Bader charges (9 atoms, 200 k-points): 25 s on 4 vCPUs (AMD EPYC)."]}}